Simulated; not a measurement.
{"material": "amorphous SiO₂/largely crystalline HfO₂ with an oxide layer of 75% La and 25% Ac", "family": "dipole layers between amorphous silica and largely crystalline hafnia", "design": {"dopant": "Ac", "codopant": "La", "share": 75}, "added_cations_1e14_per_cm2": {"Ac": 1.81, "La": 5.44}, "method": "Learned potentials made this structure. NEP89 quenched the two films, and PET-MAD relaxed them, and then, with every mass set to 25 u, melted the middle of the stack at 5000 K, held it at 3200 K for 4.5 ps, cooled it to 1400 K in 9 ps and then to 100 K, and relaxed it. r²SCAN at 500 eV (PAW, Γ point, dipole correction) then relaxed it for up to 12 steps, towards 0.12 eV/Å. Atoms tagged 0 stayed where the potentials put them, and those tagged 2 moved as one body. The undoped stacks' and crystalline oxides' values were calculated beforehand in the DFT code, with the same PAW files. A threshold shift is the vacuum step of a blank, which is the same stack with a layer of HfO₂, less this stack's.", "check_against_measurements": "This method missed its check: for six elements, differences between mean shifts were 0.32 V off, where 0.25 was allowed and predicting no change gives 0.44. That supports a large change's direction, and not its size. The other quantities are unchecked. No measured shift was compared for Ac.", "limits": "There is no silicon channel, gate metal or fixed charge, and the layer was put at the interface by hand. The potentials have no explicit long-range electrostatics. PET-MAD's energies favour large dipoles more than r²SCAN's do, so it probably exaggerates differences between layers. The slab's free faces can set its gap. The melt's height is fixed by an assumed volume for each oxide, which the added thickness mostly repeats.", "note": "This is one small glass. Its step scatters from glass to glass by 0.6 to 1.2 V, depending on the layer, so only the mean of many is a prediction. A state's shares are as the DFT code divides it among the atoms, and another division would give other shares.", "zero_of_the_shifts": "The blank only adds HfO₂ to HfO₂, which should shift nothing, yet its vacuum step lies 0.26 ± 0.05 V from that of the stack with no layer, for an unknown cause. So the zero of these shifts is unsure by about that much, and those from the blank were mostly more negative than the measured ones.", "threshold_shift_of_all_cells_V": {"mean": -0.598, "standard_error": 0.068, "cells": 128, "mean_from_the_stack_with_no_layer": -0.333}, "r2SCAN": {"vacuum_step_hafnia_less_silica_eV": -0.481, "slab_gap_eV": 3.939, "highest_filled_state_shares": {"Si": 0.0, "O": 0.94, "Hf": 0.05, "La": 0.0, "Ac": 0.0}, "lowest_empty_state_shares": {"Si": 0.01, "O": 0.43, "Hf": 0.53, "La": 0.03, "Ac": 0.0}, "threshold_shift_V": -1.601, "largest_force_left_eV_per_angstrom": 0.085, "dopants": {"Ac": {"effective_coordination_number": 5.52, "oxygen_bond_angstrom": 2.605, "share_of_its_oxygens_on_Si": 0.5, "share_of_its_oxygens_on_Hf": 0.5}, "La": {"effective_coordination_number": 5.72, "oxygen_bond_angstrom": 2.444, "share_of_its_oxygens_on_Si": 0.39, "share_of_its_oxygens_on_Hf": 0.57}}, "Si_O_Si_bridges": 43, "oxygens_on_one_Si": 10, "O_O_bonds": 0}, "structure_from_the_learned_potentials": {"cell_angstrom": [10.5, 10.5, 30.0], "elements": "Si Si Si O O Si O Si O O O O O Si O Si O Si O O O Si O O Si O O O O O Si Si Si O Si Si O Si O O O O Si O Si O O O O O Si Si O O O Si Si O O O Si O O Si O O O O O O O O Hf O O O Hf O O O O O O O O O O O Hf Hf O O O O Hf O Hf Hf Hf Hf Hf O O O O Hf O Hf O Hf Hf O O O O Hf O O Hf O Hf Hf Hf O O Hf Hf O Hf Hf O O O O Hf O O O O O O O O O La O O La O O O La O La O O O La O O Ac Ac O La", "tags": "10000010011110101010001000001111110011000001101000111111111011110110100012221221221222211111122111212121121212221121112221122111221221211122122111111111111111111111", "positions_angstrom": [[2.828, 5.421, 11.51], [4.351, 6.326, 9.035], [2.448, 8.462, 8.186], [2.838, 4.144, 6.346], [7.627, 9.33, 5.488], [5.653, 1.527, 7.935], [5.051, 0.85, 9.257], [7.677, 0.293, 6.182], [6.146, 0.677, 6.616], [5.558, 3.994, 16.251], [8.239, 9.752, 11.696], [3.948, 6.264, 10.63], [2.335, 6.168, 12.841], [7.079, 5.138, 6.288], [6.124, 10.423, 13.215], [1.261, 4.443, 6.596], [0.694, 2.597, 10.278], [0.442, 7.311, 6.536], [4.371, 9.969, 11.296], [1.574, 8.473, 6.802], [0.241, 3.421, 5.794], [9.214, 2.897, 6.111], [5.235, 4.194, 13.655], [8.537, 1.519, 5.452], [8.112, 7.9, 6.118], [5.745, 7.101, 8.876], [7.882, 7.853, 7.739], [10.353, 6.924, 7.987], [9.563, 4.541, 10.089], [0.274, 0.135, 11.332], [10.486, 7.826, 9.383], [9.367, 10.269, 10.641], [9.136, 5.83, 10.96], [10.246, 6.975, 10.719], [7.291, 6.694, 8.728], [4.309, 4.074, 7.024], [7.796, 8.669, 14.048], [7.74, 10.039, 13.218], [3.362, 9.729, 8.534], [4.557, 2.524, 7.337], [8.149, 4.062, 5.727], [8.451, 0.153, 7.6], [8.473, 1.536, 8.469], [9.528, 9.116, 9.522], [3.785, 0.098, 9.88], [7.405, 5.312, 7.88], [1.496, 8.358, 9.479], [3.285, 7.091, 8.1], [7.002, 2.208, 8.538], [9.685, 7.836, 5.684], [4.55, 0.166, 12.782], [6.361, 4.144, 14.85], [7.784, 6.492, 10.263], [1.568, 5.059, 10.58], [7.464, 3.028, 14.463], [8.482, 1.867, 15.022], [1.263, 1.45, 11.283], [8.872, 1.141, 9.963], [7.15, 5.559, 14.758], [4.376, 4.826, 8.459], [3.88, 3.303, 13.322], [2.812, 3.513, 14.55], [1.409, 1.954, 12.795], [0.588, 4.095, 9.731], [0.984, 4.418, 8.215], [2.577, 0.993, 10.427], [3.588, 9.934, 13.858], [9.368, 2.627, 7.709], [7.648, 1.208, 16.247], [7.318, 6.586, 5.554], [1.026, 5.926, 5.958], [5.529, 4.662, 6.099], [1.88, 9.246, 20.381], [3.93, 6.314, 22.726], [6.417, 1.067, 24.485], [3.93, 9.813, 22.728], [8.344, 2.558, 20.828], [6.459, 6.314, 22.528], [1.212, 6.31, 22.549], [4.921, 4.474, 20.924], [6.416, 4.565, 24.482], [3.618, 1.06, 24.546], [7.101, 1.378, 20.044], [8.857, 8.061, 24.548], [1.172, 4.56, 24.505], [6.417, 8.07, 24.478], [9.186, 2.807, 22.734], [4.198, 2.662, 18.631], [5.918, 10.085, 20.079], [6.23, 6.129, 20.332], [5.436, 7.965, 20.748], [9.288, 2.898, 18.98], [3.879, 1.269, 16.149], [6.459, 9.82, 22.524], [2.469, 6.311, 24.129], [3.799, 9.574, 19.535], [1.371, 5.882, 20.413], [4.041, 7.814, 18.405], [10.304, 1.058, 23.028], [9.321, 8.634, 19.187], [7.71, 9.812, 24.113], [1.622, 1.752, 17.407], [1.213, 9.812, 22.548], [2.022, 0.814, 19.821], [0.076, 8.112, 20.836], [2.468, 2.809, 24.128], [7.517, 4.34, 20.261], [10.301, 4.558, 23.031], [0.36, 6.067, 18.676], [7.71, 6.311, 24.115], [2.468, 9.811, 24.129], [9.186, 9.809, 22.732], [8.095, 4.674, 17.43], [9.66, 10.473, 18.421], [6.461, 2.81, 22.526], [0.222, 1.429, 18.953], [2.843, 6.744, 17.111], [7.994, 6.717, 19.398], [7.709, 2.808, 24.114], [3.617, 8.061, 24.545], [5.048, 4.563, 23.009], [3.443, 0.65, 18.079], [9.114, 5.019, 19.078], [1.214, 2.805, 22.546], [3.932, 2.812, 22.73], [0.747, 7.505, 16.926], [3.71, 2.946, 20.533], [4.309, 1.767, 12.971], [5.047, 8.065, 23.007], [5.049, 1.063, 23.008], [5.539, 0.456, 18.205], [1.173, 8.062, 24.506], [8.856, 4.558, 24.546], [1.123, 8.808, 18.58], [10.302, 8.061, 23.031], [8.605, 0.744, 13.824], [9.273, 7.819, 17.286], [5.274, 7.661, 14.706], [1.173, 1.062, 24.506], [8.859, 1.057, 24.547], [0.826, 5.884, 15.606], [9.187, 6.31, 22.736], [3.616, 4.562, 24.544], [10.227, 4.691, 20.909], [1.836, 0.826, 15.079], [10.001, 1.289, 20.922], [7.699, 9.313, 19.914], [6.758, 2.565, 17.942], [2.33, 4.254, 19.814], [3.538, 9.364, 16.996], [9.975, 2.486, 15.175], [2.989, 7.64, 14.617], [3.415, 3.964, 11.92], [7.127, 6.677, 16.876], [4.717, 1.168, 20.952], [8.898, 5.58, 12.51], [2.724, 7.367, 20.166], [6.671, 6.962, 13.084], [5.847, 8.384, 17.694], [5.183, 6.022, 18.62], [3.154, 4.172, 17.033], [0.319, 4.428, 13.907], [1.228, 8.853, 15.524], [5.6, 9.976, 15.95]]}, "structure_after_r2SCAN": {"cell_angstrom": [10.5, 10.5, 30.0], "elements": "Si Si Si O O Si O Si O O O O O Si O Si O Si O O O Si O O Si O O O O O Si Si Si O Si Si O Si O O O O Si O Si O O O O O Si Si O O O Si Si O O O Si O O Si O O O O O O O O Hf O O O Hf O O O O O O O O O O O Hf Hf O O O O Hf O Hf Hf Hf Hf Hf O O O O Hf O Hf O Hf Hf O O O O Hf O O Hf O Hf Hf Hf O O Hf Hf O Hf Hf O O O O Hf O O O O O O O O O La O O La O O O La O La O O O La O O Ac Ac O La", "tags": "10000010011110101010001000001111110011000001101000111111111011110110100012221221221222211111122111212121121212221121112221122111221221211122122111111111111111111111", "positions_angstrom": [[2.955, 5.201, 11.496], [4.351, 6.326, 9.035], [2.448, 8.462, 8.186], [2.838, 4.144, 6.346], [7.627, 9.33, 5.488], [5.653, 1.527, 7.935], [5.075, 0.834, 9.245], [7.677, 0.293, 6.182], [6.146, 0.677, 6.616], [5.925, 3.537, 16.117], [8.293, 9.556, 11.566], [3.931, 6.199, 10.608], [2.456, 5.884, 12.845], [7.079, 5.138, 6.288], [6.27, 10.28, 13.135], [1.261, 4.443, 6.596], [0.745, 2.383, 9.995], [0.442, 7.311, 6.536], [4.528, 9.773, 11.175], [1.574, 8.473, 6.802], [0.241, 3.421, 5.794], [9.214, 2.897, 6.111], [5.63, 3.73, 13.52], [8.537, 1.519, 5.452], [8.112, 7.9, 6.118], [5.745, 7.101, 8.876], [7.882, 7.853, 7.739], [10.353, 6.924, 7.987], [9.623, 4.414, 10.083], [0.309, 0.061, 11.263], [10.528, 7.786, 9.383], [9.398, 10.205, 10.576], [9.204, 5.734, 10.91], [10.323, 6.874, 10.679], [7.291, 6.694, 8.728], [4.309, 4.074, 7.024], [7.888, 8.482, 13.962], [7.863, 9.828, 13.102], [3.362, 9.729, 8.534], [4.557, 2.524, 7.337], [8.149, 4.062, 5.727], [8.451, 0.153, 7.6], [8.473, 1.536, 8.469], [9.579, 9.075, 9.437], [3.857, 0.022, 9.882], [7.405, 5.312, 7.88], [1.529, 8.329, 9.493], [3.285, 7.091, 8.1], [7.002, 2.208, 8.538], [9.685, 7.836, 5.684], [4.692, -0.091, 12.687], [6.729, 3.773, 14.738], [7.848, 6.426, 10.229], [1.642, 4.752, 10.669], [7.994, 2.818, 14.382], [8.836, 1.507, 14.921], [1.283, 1.383, 11.174], [8.855, 1.094, 9.957], [7.39, 5.25, 14.69], [4.376, 4.826, 8.459], [4.151, 3.056, 13.214], [3.12, 3.264, 14.455], [1.375, 2.048, 12.616], [0.633, 3.947, 9.7], [0.984, 4.418, 8.215], [2.674, 0.878, 10.508], [3.758, 9.59, 13.705], [9.368, 2.627, 7.709], [7.93, 0.862, 16.089], [7.318, 6.586, 5.554], [1.026, 5.926, 5.958], [5.529, 4.662, 6.099], [2.319, 8.826, 20.275], [4.388, 5.816, 22.575], [6.876, 0.57, 24.334], [4.388, 9.316, 22.577], [8.735, 2.078, 20.696], [6.918, 5.816, 22.378], [1.671, 5.812, 22.399], [5.325, 3.973, 20.776], [6.875, 4.067, 24.332], [4.076, 0.562, 24.395], [7.53, 0.892, 19.87], [9.315, 7.564, 24.398], [1.63, 4.063, 24.355], [6.876, 7.572, 24.328], [9.645, 2.309, 22.583], [4.552, 2.228, 18.508], [6.33, 9.624, 19.835], [6.614, 5.648, 20.194], [5.827, 7.467, 20.609], [9.698, 2.444, 18.846], [4.174, 0.824, 15.997], [6.917, 9.323, 22.374], [2.927, 5.813, 23.978], [4.194, 9.153, 19.409], [1.755, 5.462, 20.266], [4.432, 7.387, 18.304], [10.763, 0.561, 22.878], [9.705, 8.19, 19.132], [8.168, 9.314, 23.962], [1.969, 1.308, 17.286], [1.672, 9.314, 22.397], [2.431, 0.411, 19.706], [0.514, 7.613, 20.724], [2.927, 2.312, 23.978], [7.897, 3.835, 20.075], [10.76, 4.061, 22.88], [0.737, 5.645, 18.539], [8.168, 5.814, 23.965], [2.927, 9.313, 23.979], [9.645, 9.312, 22.581], [8.504, 4.276, 17.283], [9.994, 10.016, 18.302], [6.92, 2.312, 22.375], [0.584, 0.952, 18.822], [3.183, 6.358, 17.032], [8.391, 6.246, 19.317], [8.168, 2.31, 23.964], [4.075, 7.563, 24.394], [5.506, 4.066, 22.859], [3.805, 0.235, 17.928], [9.514, 4.559, 18.939], [1.672, 2.307, 22.396], [4.391, 2.314, 22.579], [1.073, 7.142, 16.851], [4.062, 2.447, 20.411], [4.334, 1.484, 12.816], [5.506, 7.567, 22.856], [5.508, 0.566, 22.858], [5.898, 0.094, 18.028], [1.631, 7.565, 24.355], [9.314, 4.06, 24.396], [1.494, 8.435, 18.518], [10.761, 7.564, 22.88], [8.835, 0.475, 13.645], [9.609, 7.416, 17.22], [5.504, 7.301, 14.736], [1.632, 0.565, 24.355], [9.318, 0.56, 24.397], [1.128, 5.64, 15.499], [9.645, 5.813, 22.586], [4.074, 4.065, 24.393], [10.645, 4.229, 20.765], [2.058, 0.531, 15.001], [10.403, 0.792, 20.781], [8.119, 8.844, 19.902], [7.09, 2.201, 17.845], [2.747, 3.849, 19.692], [3.946, 8.903, 16.899], [10.364, 1.978, 15.148], [3.206, 7.344, 14.577], [3.763, 3.839, 11.838], [7.49, 6.315, 16.836], [5.157, 0.693, 20.796], [8.97, 5.468, 12.451], [3.134, 6.936, 20.023], [6.834, 6.654, 13.045], [6.285, 8.066, 17.769], [5.598, 5.58, 18.439], [3.513, 3.826, 16.958], [0.468, 4.143, 13.836], [1.513, 8.588, 15.513], [5.951, 9.579, 15.839]]}, "run_times": ["melt and quench of 2 cells with the learned potential PET-MAD, 64 runs (164 atoms): 1,995 to 6,386 s each on 4 vCPUs (AMD EPYC, Intel Xeon).", "r²SCAN relaxation, 128 runs (164 atoms): 280 to 3,078 s each on 16 vCPUs (AMD EPYC, Intel Xeon).", "HSE06 single point, 4 runs (164 atoms): 790 to 1,304 s each on 16 vCPUs (AMD EPYC, Intel Xeon)."]}